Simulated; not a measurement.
{"formula": "SrSb6S8I4", "space_group": "P-1", "property": "relaxed structure and formation energy", "method": {"name": "r²SCAN+rVV10", "program": "our DFT code", "known_error": "On layered crystals in our tests, it missed measured formation enthalpies by 0.08 eV per atom and volumes by 1.9% on average. Its competing phases and elements may have used any of our builds. Put on one zero, their energies agreed within 0.13 meV per atom in nine of ten, but about one magnetic run in fifty ended in another state."}, "notes": ["A learned potential took the relaxation's first steps, and DFT finished it. No distortion of lower symmetry was looked for, except any that an order of spins or orbitals brings, so the crystal may be unstable against one.", "The values with spin–orbit coupling rest on a further run, with no atom moved. All the others leave it out. In our tests on six compounds, our DFT code and VASP differed by 0.01 eV per atom on average in the coupling's effect on the formation energy.", "The hull is built from a list of measured and predicted phases of these elements, in the same method. Most of those were relaxed by a learned potential and then loosely by DFT, which in a few left the potential's cell as it was.", "A label such as Sb1 counts that element's sites, in the structure's order.", "Our list of phases has no other structure of this formula, so none was compared.", "The gap in r²SCAN+rVV10 is typically 20 to 30% too narrow, by our tests.", "With spin–orbit coupling a gap in r²SCAN+rVV10 is usually too narrow, so it needn't be nearer the real one than the gap without."], "values": {"formation_energy_eV_per_atom": -0.592, "energy_above_hull_meV_per_atom": 4, "cohesive_energy_eV_per_atom": 3.18, "band_gap_eV": 1.81, "gap_is_direct": true, "least_direct_gap_eV": 1.81, "density_g_per_cm3": 4.55, "volume_Å3_per_atom": 30.36, "magnetic_order": "none", "formation_energy_with_spin_orbit_eV_per_atom": -0.581, "band_gap_with_spin_orbit_eV": 1.69, "least_direct_gap_with_spin_orbit_eV": 1.69, "dimensions_of_bonding": 2, "is_polar": false, "nearest_neighbours_Å": {"Sb–S": 2.46, "Sb–I": 2.94, "Sr–S": 3.0}, "neighbours": {"Sr": "6 S (2 at 3.00, 2 at 3.02 and 2 at 3.03 Å)", "Sb1": "3 S (1 at 2.46, 1 at 2.50 and 1 at 2.55 Å) and 1 I at 3.47 Å [SbS₃I, all to one side, with angles of 83 to 174°; 1 more I at 3.68 Å]", "Sb2": "4 S (2 at 2.52, 1 at 2.61 and 1 at 3.23 Å) and 2 I at 3.17 and 3.55 Å [1 more S at 3.73 Å]", "Sb3": "4 S (2 at 2.48 to 2.51, 1 at 2.83 and 1 at 3.19 Å, the nearest two 94° apart) and 1 I at 2.94 Å", "S1 and S2": "3 Sb (2 at 2.48 to 2.55 and 1 at 3.19 to 3.23 Å, the nearest two 92 to 96° apart) and 1 Sr at 3.02 to 3.03 Å", "S3": "3 Sb (1 at 2.46, 1 at 2.61 and 1 at 2.83 Å)", "S4": "2 Sb at 2.51 and 2.52 Å (96° apart) and 1 Sr at 3.00 Å", "I1": "3 Sb (1 at 3.17, 1 at 3.47 and 1 at 3.55 Å)", "I2": "1 Sb at 2.94 Å"}, "shortest_distances_of_other_pairs_Å": {"Sb–Sb": 3.59}, "lowest_mixture_of_other_formulas": [{"formula": "SbSI", "space_group": "Pnma", "share_of_atoms": 0.632, "formation_energy_eV_per_atom": -0.379, "structure_is_from": "the Materials Project"}, {"formula": "SrSb2S4", "space_group": "P2_1/c", "share_of_atoms": 0.368, "formation_energy_eV_per_atom": -0.966, "structure_is_by_analogy": true}], "energy_above_that_mixture_meV_per_atom": 4}, "structure": {"cell": {"a": 7.194, "b": 9.148, "c": 9.273, "alpha": 90.13, "beta": 108.41, "gamma": 94.76}, "sites": [["Sr", "1a", 0, 0, 0], ["Sb", "2i", 0.1973, 0.3115, 0.7403], ["Sb", "2i", 0.2525, 0.9153, 0.4469], ["Sb", "2i", 0.2588, 0.6295, 0.1606], ["S", "2i", 0.0877, 0.327, 0.9761], ["S", "2i", 0.0943, 0.0426, 0.7074], ["S", "2i", 0.1324, 0.6365, 0.4205], ["S", "2i", 0.3669, 0.8976, 0.2181], ["I", "2i", 0.3065, 0.2587, 0.4059], ["I", "2i", 0.3569, 0.6929, 0.8808]], "relaxed_in": "r²SCAN+rVV10", "before_relaxation": {"source": "a guess, made by putting other elements into another crystal's structure, and relaxing or resizing it with learned potentials", "space_group": "P-1", "cell": {"a": 7.37, "b": 9.303, "c": 9.405, "alpha": 93.29, "beta": 108.01, "gamma": 95.58}, "sites": [["Sr", "1a", 0, 0, 0], ["Sb", "2i", 0.2035, 0.3033, 0.7622], ["Sb", "2i", 0.2456, 0.9259, 0.4399], ["Sb", "2i", 0.2515, 0.6406, 0.1542], ["S", "2i", 0.0837, 0.324, 0.9905], ["S", "2i", 0.0891, 0.0336, 0.7085], ["S", "2i", 0.1117, 0.6461, 0.3975], ["S", "2i", 0.3579, 0.9083, 0.2127], ["I", "2i", 0.3291, 0.2648, 0.439], ["I", "2i", 0.353, 0.6765, 0.8712]]}}, "notes_on_the_results": {"notes": ["Through its 6 S, Sr shares edges with 6 Sb, and corners with 4 Sb. Through its 3 S and 1 I, Sb1 shares edges with 1 Sr and 3 Sb, and corners with 2 Sb (Sb–S/I–Sb 99 to 111°). Through its 4 S and 2 I, Sb2 shares edges with 1 Sr and 5 Sb, and corners with 1 Sr and 1 Sb (Sb–I–Sb 99°). Through its 4 S and 1 I, Sb3 shares edges with 1 Sr and 3 Sb, and corners with 1 Sr and 1 Sb (Sb–S–Sb 111°).", "The strongest bonds, judged by their lengths, form layers, and the shortest contact between those is Sb–S at 3.19 Å.", "The formation energy is relative to fcc Sr (ferromagnetic in r²SCAN+rVV10, unlike the real metal; the moments lower that metal by about 8 meV per Sr atom), rhombohedral Sb, orthorhombic S₈ and solid I₂.", "No moments survive from a start with parallel spins.", "The band gap is direct, at the zone-boundary point k = (0, 0.5, −0.5). Here k is in the reciprocal axes of the conventional cell."]}, "run_times": {"relaxation_and_ground_state": ["The learned potential PET-MAD, first guess at the structure, which DFT may not use (19 atoms): 12 s on 4 vCPUs (AMD EPYC).", "Our DFT code, r²SCAN+rVV10 single point (19 atoms, 24 k-points, spin-polarised): 21 s on 16 vCPUs (Intel Xeon).", "Our DFT code, r²SCAN+rVV10 single point (19 atoms, 12 k-points): 18 s on 4 vCPUs (Intel Xeon).", "Our DFT code, r²SCAN+rVV10 relaxation, 2 runs (19 atoms): 30 s (72 k-points, 2 steps) and 47 s (24 k-points, 13 steps) on 16 vCPUs (Intel Xeon).", "Our DFT code, r²SCAN+rVV10 single point with band energies, 3 runs (19 atoms, 24 k-points): from 11 s (bands at 7 k-points) to 28 s (bands at 76 k-points) on 16 vCPUs (Intel Xeon), summing to 58 s.", "Our DFT code, r²SCAN+rVV10+SOC single point with band energies, 2 runs (19 atoms, 12 k-points): 19 s (bands at 13 k-points) and 39 s (with a search for the band edges over many further k-points) on 16 vCPUs (Intel Xeon).", "Together these used 59 vCPU-minutes."]}}